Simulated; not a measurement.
{"molecule": "BCl(NEtMe)", "what": "The cross section and rate for the ionisation of chloro(ethylmethylamido)boron by electrons, with its polarisability, in the gas", "formula": "C3H8BClN", "ligands": {"NEtMe": "ethylmethylamido"}, "about": "Each species is calculated as one molecule in vacuum, in its lowest form found. Molecules are chosen to fill series, and some have never been made.", "series": ["The ions of MCl(NEtMe), in the gas", "The ions of B(NEtMe)X, in the gas", "The ions of BClX, in the gas"], "method": {"structure": "The lowest form found of the neutral, a doublet, from starts that the learned potential OrbMol-v2 proposed. It was relaxed in ωB97X-D3(BJ), in PySCF.", "cross_section": "The binary-encounter-Bethe (BEB) model of Kim and Rudd (Phys. Rev. A 50, 3954), a formula with no fitted constant, on the binding and kinetic energies of Hartree–Fock orbitals from PySCF 2.15.1. Those are in def2-TZVP. The level with the largest share (97%) of the orbital that ωB97X-D3(BJ)'s ion lacks is moved to ωB97M-V's vertical ionisation energy, as is any that lies above that, and the others keep Hartree–Fock's energies, which are often too deep. The rates depend strongly on those levels, so they're rougher than the peak. It's the total over all the ions that a collision gives, but leaves out excitation followed by autoionisation. Orbitals of like energies are listed together. Atoms beyond Ne have that basis uncontracted, and SBKJC core potentials, after Huo and Kim (Chem. Phys. Lett. 319, 576). Ionisation from those cores is left out.", "on_G₀W₀'s_levels": "The same sum, on ωB97X-D3(BJ)'s orbitals in that basis, with their binding energies from PySCF's G₀W₀ (density-fitted, by analytic continuation), and with no level moved. Each estimates a band of the photoelectron spectrum, without spin–orbit coupling, though beyond about 20 eV a real band often breaks up into satellites. Levels that DFT puts deeper than 40 eV only keep DFT's energies, and are marked so. A level's make-up is Löwdin's, in the free atoms' orbitals. Each spin has levels of its own, which only roughly stand for the ion's multiplets.", "dipole_and_polarisability": "ωB97M-V without its VV10 term, in PySCF, with all electrons in x2c-TZVPPall and diffuse functions. The polarisability is the electronic part alone, from the dipole in small static fields."}, "checks_against_measurements": ["On 13 measured peak cross sections of main-group molecules (etchants, CO2 and halides of Si, Ga, Ge and Sn), BEB on Hartree–Fock's levels is off by a mean of 1.54 Å² (20.6%), and it misses the limits that were set beforehand (20% in values, 50% in their differences, and 85% of those with the right sign). Its mean signed error is -9.8%, and its largest is 3.71 Å². Its differences between related molecules are 38% off, and 10 of the 11 that are clearly not zero have the right sign. On those 13, BEB on G₀W₀'s levels is off by 22.7%, and misses the limits too. On 7 more (alcohols, oxides of nitrogen and C2H2), which are too few to judge, the two are off by 12.5% and 20.6%, or 16.1% and 19.5% with a rough value for SiMe4.", "The rates, and the cross sections away from the peak, aren't checked.", "On 240 measured photoelectron bands up to 20 eV, of 50 small closed-shell molecules with no metal (matched in order), G₀W₀ is off by a mean of 0.24 eV (1.6%) and at most 1.0 eV, which passes the limit of 3% that was set beforehand. On 58 measured first bands of closed shells, many with heavy atoms, G₀W₀ is off by a mean of 0.15 eV (1.3%) and at most 0.5 eV, which passes the limit of 3% that was set beforehand. Radicals' aren't checked.", "On 16 measured polarisabilities (of hydrides, halides, three metallocenes and OsO4), ωB97M-V is off by a mean of 0.31 Å³ (3.6%), which passes the limit of 6% that was set beforehand, as do its trends. It had no case like this one, so this counts as unchecked."], "vertical_ionisation_energy_eV": {"ωB97M-V": 7.64, "PBE0-D3(BJ)": 7.86, "r²SCAN-D4": 7.9, "B2GP-PLYP-D3(BJ)": 7.74, "CCSD(T)": 7.76}, "Hartree–Fock_orbitals_[binding_eV,kinetic_eV,electrons]": [[9.1, 27.9, 1, "moved to the ionisation energy"], [10.4, 38.4, 1], [10.7, 40.1, 1], [12.4, 24.2, 1], [13.0, 23.9, 3], [13.5, 30.5, 2], [14.0, 34.1, 2], [14.5, 32.2, 2], [15.3, 27.7, 3], [15.8, 28.9, 1], [16.2, 31.1, 1], [16.6, 26.8, 1], [16.7, 30.8, 2], [17.7, 28.8, 2], [19.2, 33.2, 2], [22.8, 37.5, 2], [25.4, 37.9, 2], [27.8, 37.1, 2], [29.8, 16.3, 2], [33.5, 47.5, 2], [208.0, 296.8, 2], [306.2, 435.9, 6], [423.8, 601.8, 2]], "BEB_cross_section_Å²": {"8 eV": 0.0477, "10 eV": 0.328, "12 eV": 0.726, "15 eV": 1.87, "20 eV": 5.02, "30 eV": 9.82, "50 eV": 13.9, "70 eV": 14.8, "100 eV": 14.4, "200 eV": 11.4, "500 eV": 6.65, "1000 eV": 4.02}, "its_peak": {"eV": 74, "Å²": 14.8}, "BEB_rate_coefficient_for_Maxwellian_electrons_m³_per_s": {"kT = 2 eV": {"value": 4.6e-16, "with_the_methods'_highest_and_lowest_ionisation_energies": [4.1e-16, 4.6e-16]}, "kT = 3 eV": {"value": 3.1e-15, "with_the_methods'_highest_and_lowest_ionisation_energies": [2.9e-15, 3.1e-15]}, "kT = 5 eV": {"value": 1.9e-14, "with_the_methods'_highest_and_lowest_ionisation_energies": [1.8e-14, 1.9e-14]}, "kT = 10 eV": {"value": 9.9e-14, "with_the_methods'_highest_and_lowest_ionisation_energies": [9.8e-14, 9.9e-14]}}, "on_G₀W₀'s_levels": {"G₀W₀_levels_[binding_eV,kinetic_eV,electrons,make-up]": [[8.1, 28.2, 1, "46% B 2p, 25% B 2s"], [9.9, 40.1, 2, "54% N 2p"], [11.8, 24.7, 1, "88% Cl 3p"], [12.2, 24.5, 2, "78% Cl 3p"], [12.4, 23.7, 1, "74% Cl 3p"], [12.9, 30.9, 2, "48% C 2p, 42% H 1s"], [13.3, 34.8, 2, "43% C 2p, 30% H 1s"], [13.7, 32.9, 2, "62% C 2p, 24% H 1s"], [14.4, 28.8, 2, "60% C 2p, 34% H 1s"], [14.7, 27.8, 1, "43% Cl 3p, 25% C 2p"], [14.9, 29.0, 1, "34% C 2p, 28% Cl 3p"], [15.4, 29.4, 2, "38% C 2p, 22% Cl 3p"], [15.6, 31.4, 2, "49% C 2p, 22% N 2p"], [16.5, 29.8, 2, "50% C 2p, 22% N 2p"], [17.6, 33.4, 2, "37% C 2p, 26% N 2p"], [20.5, 38.6, 1, "28% H 1s, 27% C 2s"], [20.5, 38.6, 1, "27% C 2s, 27% H 1s"], [22.6, 39.0, 2, "37% C 2s, 29% H 1s"], [24.4, 38.2, 2, "53% C 2s, 26% H 1s"], [25.3, 16.6, 2, "74% Cl 3s"], [28.6, 48.1, 2, "44% N 2s, 22% C 2s"], [187.5, 296.3, 2, "99% B 1s", "DFT's"], [280.3, 435.5, 6, "99% C 1s", "DFT's"], [392.8, 601.3, 2, "100% N 1s", "DFT's"]], "BEB_cross_section_Å²": {"10 eV": 0.25, "12 eV": 0.73, "15 eV": 2.27, "20 eV": 5.94, "30 eV": 11.3, "50 eV": 15.6, "70 eV": 16.4, "100 eV": 15.8, "200 eV": 12.4, "500 eV": 7.2, "1000 eV": 4.35}, "its_peak": {"eV": 72, "Å²": 16.4}, "BEB_rate_coefficient_for_Maxwellian_electrons_m³_per_s": {"kT = 2 eV": 4.7e-16, "kT = 3 eV": 3.4e-15, "kT = 5 eV": 2.2e-14, "kT = 10 eV": 1.1e-13}, "agreement": "Its first level, at 8.06 eV, is 6% above ωB97M-V's vertical ionisation energy. Its peak is 11% above that on Hartree–Fock's levels, and its rate at kT = 3 eV is 11% above theirs."}, "in_ωB97M-V": {"dipole_moment_D": 2.98, "mean_polarisability_Å³": 11.8}, "atoms_in_ωB97X-D3(BJ)_Å": "B 0.000 0.000 0.000; Cl 1.677 0.347 0.399; C -2.366 -0.390 -2.537; C -2.155 0.266 -1.176; N -0.767 0.669 -0.931; C -0.294 1.789 -1.741; H -2.135 0.295 -3.366; H -3.416 -0.704 -2.649; H -1.727 -1.281 -2.638; H -2.442 -0.432 -0.376; H -2.801 1.157 -1.077; H -0.239 1.517 -2.807; H -0.979 2.646 -1.635; H 0.706 2.093 -1.408", "run_times": ["ωB97X-D3(BJ) relaxations of a neutral species, with its vibrations, and its single points in four functionals and with spin–orbit coupling, and its ions at that structure, its Hartree–Fock orbitals and its dipole in small fields, in PySCF (14 atoms): 475 s on 8 vCPUs (AMD EPYC).", "ωB97X-D3(BJ) single points of a neutral and its cation, with the neutral's Hartree–Fock orbitals and G0W0 levels, in PySCF (14 atoms): 122 s on 4 vCPUs (AMD EPYC)."]}